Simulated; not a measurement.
{"fragment": "CCHCHCCCH2CC", "formula": "C8H4", "face": "Ir(211)", "about": "Part of a network of reactions for the thermal atomic layer deposition of Ir on itself. The slab was cut from the crystal at rev-vdW-DF2's lattice (a = 3.859 Å), and is 8.5 Å thick, with its lowest 50% of atoms held. It has (111) terraces three atoms wide, between (100) steps. In rev-vdW-DF2's tests of this slab with Cl, CO and an adatom, a finer k-mesh than the energies' moved an energy of adsorption by up to 0.008 eV (0.4%), a wider cell (where the site was the same) by 0.009 eV (0.5%), and more held layers by 0.02 eV (1.2%), where the percentages are of those energies' mean size.", "method": "Plane-wave PAW DFT. rev-vdW-DF2 made the structures and vibrations, from starts that learned potentials proposed, and r²SCAN+rVV10, optB88-vdW and RPBE are single points on those structures. optB88-vdW is close kin to rev-vdW-DF2, so their agreement shows little, and RPBE has no dispersion, so it binds large fragments too weakly. A star marks what is adsorbed. Each fragment is alone in its cell on a clean face, where a film that grows is crowded and rough. Energies are electronic, with no zero-point energy unless they say so. The slab is Ir72, with its lowest 36 atoms held, in a cell of 1.09 nm² by 25 Å, with a dipole correction. Its k-mesh is 2×2 shifted for structures and 3×3 shifted for energies, which are extrapolated from a Gaussian smearing of 0.2 eV. Each energy had a search for lower electronic states. rev-vdW-DF2's also tested for a magnet, and the other methods have spin only where it found one. Free molecules and solids were relaxed in rev-vdW-DF2 too, in cells and meshes of their own, and each method has one cutoff for them and the slab. Atoms count as bonded within 1.22 times the sum of their covalent radii plus 0.1 Å, and hollows of different stacking aren't told apart. Wavenumbers are with the slab held still, so by the reduced mass the stretch of a bond to one of its atoms is too low, by up to about half where that atom is much the lighter.", "search": "The learned potential PET-MAD relaxed 112 starts, which were made by docking it at random sites. It then tried 96 changes to the lowest. Another learned potential relaxed 144 more starts. DFT relaxed 5 of the proposed structures.", "known_errors": ["Against 9 binding energies of H, O and small molecules on Ru, Rh and Ir, derived from measurements, the mean absolute error was 0.33 eV (29% of the mean size) in rev-vdW-DF2, 0.49 (43%) in r²SCAN+rVV10, 0.33 (29%) in optB88-vdW and 0.29 (25%) in RPBE. In rev-vdW-DF2, all of them were too strong. RPBE's error is mostly that of NH₃ and two alkanes, which it binds too weakly or not at all. In rev-vdW-DF2, 7 differences between them of over 0.2 eV (0.61 on average) were 25% off, and 100% had the right sign. So rev-vdW-DF2 missed our pass mark (0.2 eV and 25%, with differences under 50% off and 85% right in sign). Trends between faces are barely tested. No measured case had a halogen, a precursor or a large ligand, or was on Mo or a compound.", "A random 75 early fragments were searched again, about three times as hard and from another seed. In rev-vdW-DF2 that found a state over 0.1 eV lower (3% of a mean formation energy) in 6 of them, by at most 0.8 eV. The larger ones among them had had about 50 to 65 starts on PET-MAD, where later ones have 112."], "first_starts_that_became_something_else_on_PET-MAD": {"CCCH2CCCHCC* + H*": 4, "cyclo[C(C)CH(CHC)CCCH2]*": 2, "[C]1[C][C]2[CH][CH]2[C][C][CH2]1*": 1, "cyclo[C(CH2CC)CCHCHC]*": 1, "others": 6}, "formation_energy_eV": {"reaction": "8 CH4(g) → CCHCHCCCH2CC* + 14 H2(g)", "rev-vdW-DF2": 8.01, "r²SCAN+rVV10": 8.88, "optB88-vdW": 8.18, "RPBE": 10.36, "range": "2.35 eV, 27% of their mean size (0.87 eV without RPBE)", "signs": "agree"}, "in_rev-vdW-DF2": {"bonded": "C to 3 Ir; C to 2 Ir (×2); C to 1 Ir (×2)", "bonds_to_the_slab_Å": {"C1–Ir(s)": [2.04, 2.04, 2.08], "C2–Ir(s)": [2.09, 2.22], "C6–Ir(s)": [1.97], "C7–Ir(s)": [2.08], "C12–Ir(s)": [1.89, 2.04]}, "own_bonds_Å": {"C1–C2": 1.44, "C2–C3": 1.54, "C3–C6": 1.5, "C6–C7": 1.36, "C7–C8": 1.42, "C8–C10": 1.39, "C10–C12": 1.4}, "bader_charge_e": -0.88, "bader_charges_e": {"C1": -0.37, "C2": -0.2, "C3": 0.07, "C6": -0.16, "C7": -0.12, "C8": 0.01, "C10": 0.01, "C12": -0.32}, "work_function_eV": {"clean": 5.53, "with_it": 4.68}, "d_band_centre_of_the_bonded_atoms_when_clean_eV": -2.05, "largest_move_of_a_slab_atom_Å": 0.25, "wavenumbers_cm-1": "45 145 181 235 293 376 385 400 419 423 437 445 498 525 612 706 751 802 861 880 888 953 1057 1075 1109 1185 1195 1198 1356 1388 1406 1524 2924 2982 3060 3096", "poses_and_their_eV_above_it_on_the_structures_mesh": [["C to 3 Ir; C to 2 Ir (×2); C to 1 Ir (×2)", 0.0], ["C to 3 Ir (×2); C to 2 Ir; C to 1 Ir (×2)", 0.06], ["C to 3 Ir (×2); C to 2 Ir (×3); C to 1 Ir (×2)", 0.28], ["C to 2 Ir (×4); C to 1 Ir (×2); C to 3 Ir", 0.3], ["C to 3 Ir; C to 2 Ir (×2); C to 1 Ir (×2)", 0.31]], "structure_Å": "C1 0.00 0.00 0.10; C2 -0.70 -0.91 0.97; C3 -1.26 -0.50 2.34; H4 -1.21 -1.33 3.07; H5 -0.77 0.39 2.77; C6 -2.67 -0.26 1.85; C7 -3.71 0.60 2.01; C8 -4.11 1.49 3.04; H9 -3.60 1.52 4.01; C10 -5.20 2.28 2.72; H11 -5.63 3.03 3.38; C12 -5.70 2.03 1.44; Ir(s) 0.92 -1.06 -1.38; Ir(s) -1.29 0.71 -1.38; Ir(s) 1.17 1.53 -0.56; Ir(s) -2.72 -1.08 0.07; Ir(s) -0.55 -2.79 0.07; Ir(s) -4.75 0.69 0.22; Ir(s) -6.95 2.34 0.06"}, "run_times": ["a search for a fragment's poses with the learned potential PET-MAD (84 atoms): 583 s on 16 vCPUs (Intel Xeon).", "relaxations with a learned potential, and not DFT (84 atoms): 27 s on one shared H100.", "rev-vdW-DF2 relaxation of a slab, 6 runs (72 to 84 atoms): 37 to 313 s each on 16 vCPUs (AMD EPYC, Intel Xeon).", "rev-vdW-DF2 single point on a slab, with a search for lower electronic states, 4 runs (72 to 84 atoms): 23 to 466 s each on 16 vCPUs (AMD EPYC, Intel Xeon).", "r²SCAN+rVV10 single point on a slab, with a search for lower electronic states, 2 runs (72 to 84 atoms): 120 to 479 s each on 16 vCPUs (AMD EPYC, Intel Xeon).", "optB88-vdW single point on a slab, with a search for lower electronic states, 2 runs (72 to 84 atoms): 48 to 132 s each on 16 vCPUs (AMD EPYC, Intel Xeon).", "RPBE single point on a slab, with a search for lower electronic states, 2 runs (72 to 84 atoms): 37 to 289 s each on 16 vCPUs (AMD EPYC, Intel Xeon).", "rev-vdW-DF2 force constants of an adsorbate by finite differences in the DFT code, 2 runs (84 atoms): 681 to 909 s each on 16 vCPUs (AMD EPYC, Intel Xeon)."]}